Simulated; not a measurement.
{"film": "amorphous In–Ga–Zn oxide (In:Ga:Zn = 10:1:1)", "defect": "a doubly ionised oxygen vacancy", "series": "Oxygen vacancies in whole cells of amorphous In–Ga–Zn oxides, from film to film", "method": "Plane-wave PAW DFT in our DFT code, at the one k-point (¼, ¼, ¼) and at the film's own fixed lattice. r²SCAN found the structures, with the middle of a smooth cutoff at 330 eV in the searches and then at 540 eV. HSE06, DD-PBE0 and HISS are single points at those structures, at 510 eV. DD-PBE0 has 1/ε∞ = 0.25 of exact exchange, by the film's calculated ε∞, and HISS is a double range-separated hybrid. An even number of electrons was relaxed without spin, and then tested for a lower magnetic state in r²SCAN, but not in the hybrids. \"HSE06, relaxed\" has each structure converged again in HSE06. The search alone was at the k-point (½, ½, ½). A site is named by the metals about its O in the perfect film. A vacancy's site is the O's place that is left over when all O are matched to those by the least movement. The vacancy was relaxed at every O, and again with each near O halfway into it. Further starts came from a learned potential, which relaxed nine hard shakes at every O, and annealed the 16 lowest sites for 16 ps at up to 900 K. The neutral vacancy was relaxed at every O and about the lowest ionised forms, with metals drawn together, but had no anneal of its own, which may raise the level. A neutral form counts only if it keeps its electrons, though one that gives them to the conduction band may lie lower. A minimum or a hop wasn't kept if its atoms that move over 0.5 Å (16 or more, for a neutral form) form a chain across the cell, and so join their own images. A glass can relax for good when it's disturbed. So at low or limiting minima the defect was undone and the film relaxed, and any gain of over 0.05 eV was added back there, and at each minimum that is nearer to that film than to the first. That test can miss a gain, so a low site may still owe some of its depth to one. It can also find a gain that a form hadn't taken, which puts that form too high. A vacancy's O was put back in its own place and in other holes, 24 of them for the lowest sites. Hops between those minima were then tried in rounds, the likeliest to carry the flow first, by nudged elastic bands, and each saddle was converged and relaxed down both sides. It gets the lesser of their gains, and lies no lower than either. A converged elastic band also joins its own ends, at its top, and a low one that failed to was run longer, with twice the images. A band can step over a narrow saddle or a gain, or pass through a minimum or a hop that spans the cell, and so may join its ends too low. A minimum's chain across the cell was counted from the first film. But once the search had ended, up to two refused minima of charge +2 were tested further, if they lay over 0.05 eV under the lowest and had no chain as counted from a film that had relaxed for good. Each was kept if it stayed that low after more tests for a gain, and also after allowing for its change against plain vacancies in a cell four times as large. A gain that those tests found was also added back at any kept minimum that is nearer to its film than to every earlier one. The long-range barrier is the top of the lowest way that was found from a site to its own periodic image, over the cell's lowest site, without the zero-point energy. The diffusivity D is that of one defect in equilibrium on the whole periodic network, as the mean of three axes. The search aims at the lowest way in any direction, so D is often that of one channel, which repeats from cell to cell. Rates are from harmonic transition-state theory with quantum modes and no thermal expansion, times Skodje and Truhlar's tunnelling factor for a parabolic barrier. A prefactor is one saddle's rate divided by exp(−barrier/kT), so it includes the zero-point energy, which the barrier leaves out. Every method's rate has r²SCAN's prefactor, in which any other mode within 15 cm⁻¹ of zero counts as 15. The modes are the whole cell's, at the search's settings. A site's share of the time includes its vibrations' free energy, and a rate from the lowest site counts only for that site's share. Only the sites and saddles that matter most were converged at 540 eV, and have their own hybrids and modes. The rest keep the search's energies, moved as those moved on average, though a hybrid can reorder them by a few tenths of an eV. A linear fit of ours, of the hybrids' energies to interatomic distances, then picked any further minima of charge +2 that a hybrid might put under the lowest, and up to three of those were converged too. One was passed over if it lay in another relaxed film, or if its own or a neighbour's undoing showed a gain in r²SCAN, or by that fit one of over half its depth in a hybrid. No value is the fit's. It also picked saddles to converge, where their assumed heights made a hybrid's way across seem too low or too high. A step's free energy is never taken as lower than that of either end. Where unconverged minima more than halved D in that way, the weightiest were converged too. A missed hop would make D too low, and a missed deeper site too high. A real film also has rarer and deeper sites than one cell, and other defects that trap, so fewer defects should move more slowly there. A formation energy has the Fermi level at the same method's conduction edge, with the atoms at rest, counts O from ½O₂ and H from ½H₂, and has Kumagai and Oba's correction for a charge's images, as the mean over the cell's converged structures at that charge. The level is the Fermi level at which the lowest forms that were found at the two charges tie, wherever they lie in the cell. It's counted from that edge, so one in the gap is negative. D is the vacancy's, as the net flow of O that it carries, and not a tracer's. D at the edge is for the Fermi level at the conduction edge, if the ionised vacancy freely becomes the cell's lowest neutral one, which is assumed not to move. That one's hops would raise it, and a lower neutral form would lower it. It leaves out the charge +1, and the change in vibrations between those two. In, Ga and Zn count as bonded to O within 2.65, 2.35 and 2.5 Å, and to H within 2.45, 2.2 and 2.25. A bond to O is broken or made if it passes that by 0.15 Å on both sides. Each quantity is over those cells that have it. Without the gains that were added back, r²SCAN's mean barrier in the search would be 1.44 eV and not 1.27.", "film's_making": "The film is modelled by 7 cubic, periodic and stoichiometric cells of 177 atoms, with no surface and no hydrogen of their own. A learned potential cooled each from a melt, at 30 K/ps from 1,900 to 700 K, at no pressure. Most compositions were cooled more slowly, but those like this one then tend to crystallise. 1 more of this film's cells was dropped for beginning to crystallise. r²SCAN relaxed the cells to zero pressure, though a cube keeps a shear stress of about 1 GPa, and aged them: it put a vacancy (neutral, and +2) or a proton at each O, or a hydride beside each metal atom, relaxed, undid that and relaxed again, and kept any form that was over 0.04 eV lower with no O–O or metal–metal bond. A wider search can still find lower ones. A sputtered or ALD film isn't made so, and its structure may differ.", "known_errors": {"sites": "In six cells of different compositions, r²SCAN's search for the ionised vacancy went on with more starts at every O, about 65% more hops and a longer anneal at 1,000 K, which lowered the lowest site in two, by 0.05 and 0.15 eV (2 and 10% of the long-range barrier). None of those cells was of lowered density. A minimum that is nearer to several relaxed films than to the first takes the greatest of their gains, which may be too much. At the search's own sites every method takes r²SCAN's gain, which the lowest has in about a third of the cells. Some of a site's depth in a hybrid may be a gain of the film's that r²SCAN lacks. The remaining tests were of defects at single sites in such films. Forms in five compositions were relaxed again in cells eight times as large, in r²SCAN at the lower cutoff and with no new search. Some bare vacancies then gave their electrons to the band, and fell by 0.4 to 1.5 eV (30% of r²SCAN's gap or more), so the small cell can hold forms that a film wouldn't. They were all three neutral ones whose filled level lay within 0.3 eV of the conduction edge, three of 13 from there to 0.7, and seven of nine at +1 within 0.6, but none of 13 deeper forms. With electrons kept at the defect, 39 levels moved by 0.05 eV (root mean square; 4% of that gap), and 81 formation energies by 0.06, but 20 others, in which more than five atoms move over 0.5 Å, by 0.18 (15%). At the same structures, 16 r²SCAN levels differed in VASP by 0.04 eV, and 40 formation energies by 0.07 (root mean squares; 3 and 5% of the gap). From each method's conduction edge, 29 levels lay on average 0.57 eV higher in r²SCAN than in the RPA with G₀W₀'s edge, and 0.40 higher in HSE06 (19 and 14% of G₀W₀'s gap). DD-PBE0's and HISS's differed from the RPA's by 2 and 5% of it (root mean squares), though their gaps are 17% wider.", "diffusion": "An ionised vacancy's change fills much of so small a cell, so one cell's figures are rough. In six cells of different compositions, r²SCAN's search went on with more starts at every O, about 65% more hops and a longer anneal at 1,000 K. That found a lower way across in three, by 0.10 to 0.32 eV, and moved the barrier by 0.13 eV (root mean square; 9%) and D at 300 °C by 0.9 of a decade. In 12 cells the lowest site and the two weightiest saddles were converged again in a cell eight times as large, in r²SCAN at the lower cutoff and with no new search. The heights of 19 saddles moved by 0.27 eV (root mean square; 19% of the mean barrier), and by up to 0.8, while 5 didn't converge. None of those cells was of lowered density. A minimum that is nearer to several relaxed films than to the first takes the greatest of their gains, which may be too much. At the search's own sites every method takes r²SCAN's gain, which the lowest has in about a third of the cells. Some of a site's depth in a hybrid may be a gain of the film's that r²SCAN lacks. The remaining tests were of single hops in such films. At the full cutoff and with opposite finite differences, 12 hops' r²SCAN prefactors moved by 0.08 of a decade (root mean square; 20%), but the harmonic approximation itself wasn't tested. At the same structures, 31 r²SCAN barriers differed in VASP by 0.05 eV (root mean square; 6%). Against the RPA at the same structures, 36 barriers of defects with H were on average 12% lower in r²SCAN, and 7 to 8% in HSE06 and DD-PBE0, while HISS's scattered by 12%. For 24 of bare vacancies, the root mean square difference was 5% in HSE06 and DD-PBE0, 10% in r²SCAN and 14% in HISS."}, "lab_check": {"sites": "We found no measured thermodynamic level or formation energy of this defect in an amorphous film, so those and their trends with composition are unchecked. In crystalline ZnO, each method makes the vacancy deep, with no stable +1 charge, as is observed. Its filled level's depth there was 32% (1.0 eV) less than its absorption peak's energy in HSE06, which misses our bar of 0.8 eV, and 9 to 11% less in DD-PBE0 and HISS. With no bar set, 53 neutral vacancies' filled levels in amorphous InGaZnO₄ were compared with the mean optical depths of states in two sorts of transistor, which were put down to vacancies only by comparison with DFT. On average HSE06's were 17 and 31% too shallow, DD-PBE0's 36 and 13% too deep, and HISS's within 15%. HSE06's gap of amorphous InGaZnO₄ is 21% under measured ones, and DD-PBE0's and HISS's are 8 to 9% over.", "diffusion": "We found no measured barrier or rate that is known to be this defect's, so these values are unchecked. Models of films' anneals and transistors' drift that were built on like calculations have missed their tests against measurements."}, "density_g/cm³": 6.57, "cells": 7, "the level (+2/0) between a cell's lowest forms, from the conduction edge, in eV": {"cells": 6, "note": "In 3 of those cells it rests on a trap that is shallow in r²SCAN, and half or more of such forms ionised in a larger cell."}, "a cell's lowest formation energy at charge +2, with the Fermi level at the conduction edge, in eV": {"cells": 6}, "a cell's lowest formation energy at charge 0, with the Fermi level at the conduction edge, in eV": {"cells": 7}, "the formation energy at charge +2 at the top of the lowest way of hops across a cell, with the Fermi level at the conduction edge, in eV": {"cells": 6}, "log10 of D, in cm²/s, at 100 °C": {"cells": 6}, "log10 of D, in cm²/s, at 200 °C": {"cells": 6}, "log10 of D, in cm²/s, at 300 °C": {"cells": 6}, "log10 of D, in cm²/s, at 400 °C": {"cells": 6}, "log10 of D at the edge, in cm²/s, at 100 °C": {"cells": 6}, "log10 of D at the edge, in cm²/s, at 200 °C": {"cells": 6}, "log10 of D at the edge, in cm²/s, at 300 °C": {"cells": 6}, "log10 of D at the edge, in cm²/s, at 400 °C": {"cells": 6}, "r²SCAN's_energy_at_charge_+2_after_a_plain_relaxation,_over_its_cell's_mean,_by_the_metals_about_the_O_eV": {"In2Zn2": "-0.22, with a standard deviation of 0.53 over 10 sites", "In3": "-0.12, with a standard deviation of 0.61 over 159 sites", "In4": "-0.03, with a standard deviation of 0.58 over 257 sites", "In2Zn": "0.04, with a standard deviation of 0.61 over 19 sites", "In2Ga": "0.07, with a standard deviation of 0.67 over 69 sites", "In3Zn": "0.07, with a standard deviation of 0.63 over 109 sites", "In3Ga": "0.08, with a standard deviation of 0.64 over 67 sites", "In2GaZn": "0.30, with a standard deviation of 0.91 over 22 sites"}}